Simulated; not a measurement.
{"formula": "MgP4", "space_group": "P2_1/c", "property": "point defect", "of": {"defect": "P vacancy", "site": ["P", "4e", 0.3975, 0.6086, 0.0994]}, "method": {"name": "HSE06 supercell at one k-point, with the atoms held where r²SCAN left them after a search in PBEsol, and corrected for its size", "program": "VASP 6.6.1, with our DFT code for the band gap and the permittivities, and pydefect 0.10.1 for the correction"}, "caution": "Some of these results are doubtful; see the notes after them.", "structure": {"cell": {"a": 5.176, "b": 5.104, "c": 7.56, "beta": 98.76}, "sites": [["Mg", "2a", 0, 0, 0], ["P", "4e", 0.2536, 0.206, 0.7536], ["P", "4e", 0.3975, 0.6086, 0.0994]], "relaxed_in": "r²SCAN", "starting_structure": "a measured one from the Crystallography Open Database"}, "values": {"host_band_gap_eV": 1.2, "stable_charges": [1, 0, -1], "transition_levels": [{"charges": "+1/0", "above_valence_band_eV": 0.68, "below_conduction_band_eV": 0.53}, {"charges": "0/-1", "above_valence_band_eV": 0.8, "below_conduction_band_eV": 0.41}]}, "ground_state": {"method": "r²SCAN", "program": "our DFT code", "energy_above_hull_meV_per_atom": 0, "magnetic_order": "none"}, "notes_on_the_results": {"notes": ["Charges from +3 to −1 were calculated, in a supercell of 50 atoms whose images lie 9.8 Å apart. There, at one mean-value k-point, away from Γ, VASP relaxed 17 defect structures with PBEsol, and then, with r²SCAN, the best at each charge that the defect held. A relaxation stops, often at its first step in the second functional, once it is predicted to gain under 4 meV more in the first or 8 meV in the second, and that gain is counted. One that runs out of steps may have up to 50 meV left. The size correction (after Kumagai and Oba) uses a static permittivity of 10.6 to 13.1 by axis. Of two sites it is on the one that is lowest at a charge of +1, by 0.16 eV in PBEsol. Its other charges were started only there, and on another site its levels may differ.", "VASP then ran HSE06 on three of the defect's structures and on the perfect cell, with the atoms held. Those are the states that were stable in r²SCAN or might become so, and the hybrid hasn't tested any other charge. The valence-band top is the perfect cell's highest level, moved by r²SCAN's step from its k-point to the true top, and the gap of 1.2 eV is HSE06's by our DFT code.", "As the Fermi level rises through the gap, the defect's charge goes from +1 to 0, then −1. (+1/0) lies 0.68 eV above the valence-band top and 0.53 eV below the conduction-band bottom. (0/−1) lies 0.80 eV above the valence-band top and 0.41 eV below the conduction-band bottom.", "Counting from the valence-band top, the study from r²SCAN's energies, in the same gap, has (+1/0) at 0.63 eV; (0/−1) at 0.88 eV.", "At a charge of +1, one P atom nearby moves 1.5 Å, to lie between two empty sites, and then has 3 P at 2.20 to 2.41 Å. At a charge of 0, with one unpaired electron and 70% of the atoms' spin on two P, one P atom nearby moves 2.1 Å, into the empty site (so that the vacancy is then on that atom's site), and then has 2 P at 2.15 to 2.21 Å. At a charge of −1, one P atom nearby moves 2.1 Å, into the empty site (so that the vacancy is then on that atom's site), and then has 2 P at 2.19 Å.", "At a charge of 0 and −1 the vacancy has moved from the site that is named to a neighbouring one, which may be of another kind. Only the nearest neighbours are listed, so longer bonds may be left out.", "The charge 0 is stable by only 0.06 eV, which is within this method's error, so it may not be stable at all.", "The remaining notes are on the crystal's structure and ground state.", "At its size, the gap in r²SCAN is typically 20 to 40% too narrow, by our tests, and can be under half the real one."], "on_the_method": {"known_error": "This sort of defect wasn't checked systematically, but donors' levels deeper than 0.1 eV were 0.3 eV from measured ones on average, and anion vacancies' 0.5 eV."}}, "run_times": {"this_property": ["Our DFT code, r²SCAN single point (10 atoms, 48 k-points): 5 s on 4 vCPUs (Intel Xeon 6975P-C).", "Our DFT code, HSE06 single point with band energies (10 atoms, 90 k-points, bands at 1 k-point): 37 s on 16 vCPUs (Intel Xeon).", "Our DFT code, r²SCAN single point with band energies (10 atoms, 96 k-points, bands at 4 k-points): 9 s on 4 vCPUs (Intel Xeon).", "Our DFT code, r²SCAN DFPT Γ-point phonons, permittivity and Born charges with their ground state (10 atoms, 120 k-points, further k-points of its own for the field's response): 48 s on 16 vCPUs (AMD EPYC).", "pydefect, finite-size charge corrections, 18 runs: 1 to 3 s each on 4 vCPUs (AMD EPYC), summing to 36 s.", "Its runs, timed or not, include those on the perfect crystal, and the semilocal search for the defect's structures."]}}